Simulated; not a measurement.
{"formula": "ZnGeAsP", "space_group": "I2_12_12_1", "property": "Seebeck coefficient against doping and temperature", "of": {"carriers": "holes"}, "method": {"name": "Boltzmann equation at a constant relaxation time, on r²SCAN's bands with spin–orbit coupling", "program": "The DFT code and BoltzTraP2 26.3.1"}, "notes": ["BoltzTraP2 interpolated the bands from 533 k-points that symmetry leaves distinct, and misses further points near the edges by about 1 meV.", "Each mass is that of one parabolic band with as many holes and the same conductivity or Seebeck coefficient.", "The values without an axis are for grains of all orientations side by side.", "While one sign of carrier conducts, the coefficient depends on how the relaxation time changes with energy, and not on its length. The second set of values has scattering in proportion to the density of states, which in doped crystals missed measurements by more, nearly always falling short, and sometimes had the wrong sign.", "Doping only moves the Fermi level in the static crystal's bands, which is crude at 10²¹ per cm³. Phonon drag and polarons are left out, and whether the crystal can be so doped or so heated isn't calculated.", "The remaining notes are on the crystal's structure and ground state.", "The gap in r²SCAN is typically 20 to 30% too narrow, by our tests."], "caution": "Some of these results are doubtful; see the notes after them.", "values": {"net_doping_per_cm3": [1e+18, 1e+19, 1e+20, 1e+21], "seebeck_coefficient_microvolt_per_K": {"300 K": [446, 260, 117, 41], "600 K": [576, 381, 204, 79], "900 K": [639, 453, 265, 113]}, "seebeck_coefficient_with_scattering_by_density_of_states_microvolt_per_K": {"300 K": [331, 162, 56, 20], "600 K": [469, 277, 121, 37], "900 K": [539, 352, 175, 56]}, "seebeck_coefficient_by_axis_microvolt_per_K": {"a": {"300 K": [447, 259, 115, 41], "600 K": [575, 379, 203, 79], "900 K": [638, 452, 264, 113]}, "b": {"300 K": [450, 262, 118, 42], "600 K": [579, 384, 207, 81], "900 K": [642, 456, 268, 115]}, "c": {"300 K": [442, 259, 117, 40], "600 K": [576, 380, 203, 77], "900 K": [638, 451, 263, 110]}}, "conductivity_over_relaxation_time_1e18_per_ohm_m_s": {"300 K": [0.07, 0.68, 6.3, 58], "600 K": [0.064, 0.63, 6.1, 56], "900 K": [0.061, 0.6, 5.9, 54]}, "conductivity_over_relaxation_time_by_axis_1e18_per_ohm_m_s": {"a": {"300 K": [0.071, 0.69, 6.4, 57], "600 K": [0.064, 0.64, 6.1, 56], "900 K": [0.061, 0.6, 5.9, 54]}, "b": {"300 K": [0.065, 0.64, 6.0, 57], "600 K": [0.06, 0.6, 5.9, 56], "900 K": [0.059, 0.58, 5.7, 54]}, "c": {"300 K": [0.074, 0.71, 6.6, 59], "600 K": [0.066, 0.66, 6.4, 57], "900 K": [0.063, 0.62, 6.1, 55]}}, "undoped_seebeck_coefficient_microvolt_per_K": {"600 K": -273, "900 K": -164}, "undoped_seebeck_coefficient_with_scattering_by_density_of_states_microvolt_per_K": {"600 K": -234, "900 K": -85}, "undoped_seebeck_coefficient_by_axis_microvolt_per_K": {"a": {"600 K": -274, "900 K": -169}, "b": {"600 K": -302, "900 K": -176}, "c": {"600 K": -245, "900 K": -149}}, "undoped_conductivity_over_relaxation_time_1e18_per_ohm_m_s": {"600 K": 0.0001, "900 K": 0.0095}, "undoped_conductivity_over_relaxation_time_by_axis_1e18_per_ohm_m_s": {"a": {"600 K": 0.0001, "900 K": 0.0095}, "b": {"600 K": 0.0001, "900 K": 0.0093}, "c": {"600 K": 0.0001, "900 K": 0.0096}}, "undoped_carriers_of_each_sign_per_cm3": {"600 K": 630000000000000.0, "900 K": 6.5e+16}, "fermi_level_below_the_valence_band_top_eV": {"300 K": [-0.06, 0.01, 0.11, 0.34], "600 K": [-0.19, -0.07, 0.08, 0.33], "900 K": [-0.35, -0.17, 0.02, 0.31]}, "conductivity_mass_in_electron_masses": {"300 K": [0.41, 0.41, 0.44, 0.49], "600 K": [0.44, 0.45, 0.46, 0.5], "900 K": [0.47, 0.47, 0.48, 0.52]}, "seebeck_mass_in_electron_masses": {"300 K": [0.69, 0.74, 0.94, 1.4], "600 K": [0.95, 0.97, 1.1, 1.4], "900 K": [1.1, 1.1, 1.2, 1.4]}, "highest_power_factor_over_relaxation_time_1e10_W_per_m_K2_s": {"300 K": 11, "600 K": 36, "900 K": 69}, "doping_at_that_power_factor_per_cm3": {"300 K": 6e+20, "600 K": 7e+20, "900 K": 9e+20}, "seebeck_coefficient_at_that_power_factor_microvolt_per_K": {"300 K": 56, "600 K": 98, "900 K": 117}, "with_a_coefficient_of_at_least_100_microvolt_per_K": {"highest_power_factor_over_relaxation_time_1e10_W_per_m_K2_s": {"300 K": 9.2, "600 K": 36}, "doping_at_that_power_factor_per_cm3": {"300 K": 1e+20, "600 K": 6e+20}, "seebeck_coefficient_at_that_power_factor_microvolt_per_K": {"300 K": 100, "600 K": 100}}, "gap_of_these_bands_eV": 1.14}, "structure": {"cell": {"a": 5.534, "b": 5.574, "c": 10.975}, "sites": [["Zn", "4c", 0, 0.25, 0.1166], ["Ge", "4c", 0, 0.25, 0.6223], ["As", "4a", 0.7533, 0, 0.25], ["P", "4b", 0.25, 0.992, 0]], "relaxed_in": "r²SCAN", "starting_structure": "a calculated one from the Materials Project"}, "ground_state": {"method": "r²SCAN", "program": "dft", "energy_above_hull_meV_per_atom": 7, "magnetic_order": "none"}, "notes_on_the_results": {"notes": ["The undoped crystal's own electrons and holes change the coefficient by 10 μV/K or more up to 10¹⁸ per cm³ at 900 K, and the second set's often at heavier doping and lower temperature too. Those values hang on the gap, and on giving electrons and holes the same relaxation time. r²SCAN usually makes a gap too narrow. HSE06 gives these bands a gap of 1.60 eV.", "The bands have a gap of 1.14 eV, against a gap of 1.19 eV without spin–orbit coupling.", "Within 0.3 eV of their top, the valence bands have maxima at Γ (one valley), at Γ (one valley, 0.03 eV lower) and at Γ (one valley, 0.22 eV lower).", "The undoped values hang on the gap, and the coefficient above all on the assumption that electrons and holes have the same relaxation time. At 600 and 900 K they hold only for a perfect crystal, since a real one's defects can outnumber so few carriers. At 600 K the coefficient can be tens of μV/K off, since the sums count no state over 18 kT from the Fermi level. At 300 K the gap is too wide for the sums to give them.", "The highest power factor is sought among the dopings of 10¹⁷ to 10²¹ per cm³ that give the coefficient the carriers' own sign, and leave the Fermi level within 0.5 eV of the gap. At 300 and 600 K its coefficient is under 100 μV/K in size, so the carriers' own conduction of heat would leave a poor thermoelectric."], "on_the_method": {"known_error": "In our only tests with gaps over 1 eV in r²SCAN, on three oxides and TiCoSb, whose gaps reach 2.2 eV, it fell short of all 14 measured coefficients, typically by a third."}}, "run_times": {"this_property": ["r²SCAN+SOC single point with band energies, 4 runs (8 atoms, 72 k-points): from 19 s (bands at 48 k-points) to 69 s (bands at 258 k-points) on 16 vCPUs (AMD EPYC), summing to 2.9 min.", "BoltzTraP2, band interpolation and Boltzmann transport (8 atoms, 16 bands, 533 irreducible k-points): 20 s on 4 vCPUs (AMD EPYC).", "BoltzTraP2, band interpolation and search for valleys (8 atoms, 16 bands, 533 irreducible k-points): 20 s on 4 vCPUs (AMD EPYC).", "Together these used 49 vCPU-minutes."]}}